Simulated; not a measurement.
{"formula": "Ag5Ni2F12", "space_group": "C2/m", "property": "magnetic ground state among collinear orders", "method": {"name": "r²SCAN+U (U = 2.4 eV on Ni)", "program": "dft", "known_error": "On oxides and halides with a U in our tests, it told rightly whether a magnet has a net moment or is an antiferromagnet in 158 of 184, missed measured ordered moments by 0.3 μB on average, and gave an order to 10 of 11 that really have none. Its competing phases and elements may have used one too. Put on one zero, their energies agreed within 0.13 meV per atom in nine of ten, but about one magnetic run in fifty ended in another state."}, "notes": ["The moments are spins alone, and a site's is that within a sphere whose radius is about 0.4 of its atom's shortest bond.", "A label such as Ag1 counts that element's sites, in the structure's order."], "caution": "Some of these results are doubtful; see the notes after them.", "structure": {"cell": {"a": 12.434, "b": 5.984, "c": 7.321, "beta": 105.37}, "sites": [["Ag", "2a", 0, 0, 0], ["Ag", "4i", 0.2917, 0, 0.6486], ["Ag", "4i", 0.3294, 0, 0.1265], ["Ni", "4h", 0, 0.2452, 0.5], ["F", "4i", 0.0354, 0, 0.3445], ["F", "4i", 0.4742, 0, 0.6637], ["F", "8j", 0.1341, 0.2407, 0.0471], ["F", "8j", 0.1606, 0.2651, 0.6477]], "relaxed_in": "r²SCAN+U (U = 2.4 eV on Ni)", "starting_structure": "a calculated one from the Alexandria database"}, "values": {"magnetic_order": "ferrimagnetic", "kind_of_order_is_decided_in_this_method": false, "net_moment_μB_per_formula_unit": 3.0, "magnetisation_T": 0.13, "site_moments_μB": {"Ag1": 0.42, "Ag2": -0.04, "Ag3": -0.46, "Ni": 1.72, "F1": 0.06, "F2": 0.06, "F4": -0.06}, "list_of_orders": [{"order": "the ground state's order (spins opposed in none of the Ni–Ni pairs at 2.94 Å, none at 3.05 Å, all of the Ag3–Ni pairs at 3.34 Å and none of the Ag3–Ag3 pairs at 3.80 Å)", "energy_meV_per_magnetic_atom": -3.0}, {"order": "spins opposed in none of the Ni–Ni pairs at 2.94 Å, none at 3.05 Å, all of the Ag3–Ni pairs at 3.34 Å and all of the Ag3–Ag3 pairs at 3.80 Å", "energy_meV_per_magnetic_atom": -2.0}, {"order": "spins opposed in none of the Ni–Ni pairs at 2.94 Å, none at 3.05 Å, none of the Ag3–Ni pairs at 3.34 Å and all of the Ag3–Ag3 pairs at 3.80 Å", "energy_meV_per_magnetic_atom": -0.8}, {"order": "spins opposed in all of the Ni–Ni pairs at 2.94 Å, all at 3.05 Å, half of the Ag3–Ni pairs at 3.34 Å and none of the Ag3–Ag3 pairs at 3.80 Å", "energy_meV_per_magnetic_atom": -0.6}, {"order": "parallel spins on Ag3 and Ni with Ag1 opposed", "energy_meV_per_magnetic_atom": 0}]}, "ground_state": {"method": "r²SCAN+U", "program": "dft", "energy_above_hull_meV_per_atom": 32}, "notes_on_the_results": {"notes": ["By their coarse meshes of k-points, the list's energies can be several meV off.", "The magnetic order is undecided, since the lowest states are too close to rank with confidence. One of them has opposed spins and no net moment, and the values are for another. Spins are parallel out to 3.05 Å, and opposed in all of the Ag3–Ni pairs at 3.35 Å and in none of the Ag3–Ag3 pairs at 3.79 Å. That leaves out the Ag atoms with smaller moments.", "This is the lowest state found from 37 collinear starts. The list's distances and energies, per magnetic atom, are from rougher runs with fewer k-points, on the structure relaxed from parallel spins. With the two compared states relaxed and with the full k-points, this state lies 3.4 meV per magnetic atom below the state whose large Ag and Ni spins are parallel. The gap depends on the order: in r²SCAN+U and on the same k-points, another state, with opposed spins and no net moment, has a gap that is 0.08 eV narrower. The list leaves out further states, from −0.5 up. The atoms that count as magnetic here are 2/5 of the Ag and all of the Ni.", "The electrons with a U may settle in several states, and this is the lowest that a search found in this cell. A run that starts from free atoms' orbitals, with high parallel spins, ends instead in a metal. That lies 8 meV per atom above the lowest state that a search of the orbitals finds, with both on a starting guess that a learned potential had relaxed and DFT hadn't.", "The crystal has moments on Ag, which has no U, and in our tests on such compounds the gap in r²SCAN+U was typically a third of HSE06's."]}}